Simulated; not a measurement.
{"formula": "MgIn2S4", "space_group": "Imma", "property": "relaxed structure and ground state", "method": {"name": "r²SCAN0", "program": "dft", "in_general": "The crystal is relaxed with density functional theory in a plane-wave PAW code, using r²SCAN0, a hybrid of r²SCAN with a quarter of exact exchange, with spin. DFT starts from a learned potential's guess (PET-MAD or PET-OMat) where that lies near the starting structure, and from the starting structure too where the guess goes far. A few collinear magnetic orders are tried wherever a moment survives, and the relaxation keeps the starting symmetry unless such an order lowers it. All this is at 0 K, for perfectly ordered crystals, without zero-point energy, spin–orbit coupling, a Hubbard U or long-range dispersion forces. Here r²SCAN relaxes each crystal first and searches its magnetic orders. r²SCAN0 then relaxes it again on a coarser k-mesh, and its energy is corrected to the usual mesh by the change that r²SCAN shows between the two. In HSE06, where we tested it, that leaves an error of about 2 meV per atom in an insulator, and up to 20 in a metal. Where both functionals give a crystal no moments and a gap of over 0.15 eV, and r²SCAN shows that the coarser mesh displaces its structure, that is corrected in the same way.", "caveats": ["Here k is in the reciprocal axes of the conventional cell. r²SCAN0 is meant for wide gaps. In our tests, those that it put under 5 eV were 0.8 eV too wide on average.", "The real crystal is a cubic spinel that is mostly inverse, with Mg and In mixed on the octahedral sites. This is an ordered model of the wholly inverse one, in Imma, whose a and b axes lie at 45° to the cube's."]}, "structure": {"cell": {"a": 7.624, "b": 7.535, "c": 10.667}, "sites": [["Mg", "4a", 0, 0, 0], ["In", "4c", 0.25, 0.25, 0.25], ["In", "4e", 0, 0.25, 0.6152], ["S", "8h", 0, 0.0123, 0.2425], ["S", "8i", 0.2291, 0.25, 0.0085]], "relaxed_in": "r²SCAN0", "starting_structure": "a guess, made by putting its elements into the structure of NiFe2O4 from the Materials Project", "before_relaxation": {"space_group": "Imma", "cell": {"a": 7.584, "b": 7.587, "c": 10.657}, "sites": [["Mg", "4a", 0, 0, 0], ["In", "4c", 0.25, 0.25, 0.25], ["In", "4e", 0, 0.25, 0.6225], ["S", "8h", 0, 0.0135, 0.2477], ["S", "8i", 0.2404, 0.25, 0.0084]]}}, "values": {"volume_Å3_per_atom": 21.89, "density_g_per_cm3": 4.14, "formation_energy_eV_per_atom": -1.112, "band_gap_eV": 3.07, "least_direct_gap_eV": 3.07, "magnetic_order": "none"}, "notes_on_the_results": {"notes": ["Relaxed MgIn₂S₄: space group Imma, 14 atoms in the primitive cell, 21.89 Å³ per atom, 4.14 g/cm³", "Neighbours: Mg has 6 S (4 at 2.57 and 2 at 2.59 Å) [MgS₆ octahedron, angles 86 to 94°]. In1 has 6 S (2 at 2.58 and 4 at 2.62 Å) [InS₆ octahedron, angles 86 to 94°]. In2 has 4 S (2 at 2.45 and 2 at 2.49 Å) [InS₄ tetrahedron, angles 105 to 115°]. S1 has 3 In (1 at 2.49 and 2 at 2.62 Å) and 1 Mg at 2.59 Å. S2 has 2 In at 2.45 and 2.58 Å and 2 Mg at 2.57 Å. The shortest Mg–Mg distance is 3.77 Å, Mg–In 3.78 Å and In–In 3.81 Å.", "Formation energy: −1.112 eV per atom, from hcp Mg (space group P6_3/mmc), tetragonal In (space group I4/mmm) and orthorhombic S₈ (space group Fddd).", "Magnetism: no moments.", "r²SCAN had relaxed the crystal to 22.25 Å³ per atom.", "Band gap (r²SCAN0): 3.07 eV, direct, at Γ. The valence bands are as high at a point near k = (0, 0.48, 0), to within 0.01 eV. On this structure r²SCAN's gap is 1.60 eV, and direct. Here k is in the reciprocal axes of the conventional cell. r²SCAN0 is meant for wide gaps. In our tests, those that it put under 5 eV were 0.8 eV too wide on average."]}, "run_times": {"this_calculation": ["The learned potential PET-MAD, first guess at the structure, which DFT may not use (14 atoms): 12 s on 4 vCPUs (Intel Xeon).", "r²SCAN single point, 4 runs (14 atoms): from 4 s (16 k-points) to 11 s (5×5×5 k-mesh) on 4 vCPUs (AMD EPYC), summing to 32 s.", "r²SCAN relaxation (14 atoms, 3×3×3 k-mesh, 4 steps): 7 s on 4 vCPUs (AMD EPYC).", "r²SCAN0 relaxation (14 atoms, 16 k-points, 5 steps): 53 s on 16 vCPUs (Intel Xeon).", "r²SCAN single point with band energies (14 atoms, 3×3×3 k-mesh, bands at 55 k-points): 17 s on 16 vCPUs (AMD EPYC).", "r²SCAN single point with band energies, 2 runs (14 atoms, 3×3×3 k-mesh): 8 s (bands at 15 k-points) and 9 s (bands at 33 k-points) on 4 vCPUs (AMD EPYC).", "r²SCAN0 single point with band energies (14 atoms, 3×3×3 k-mesh, bands at 3 k-points): 27 s on 16 vCPUs (Intel Xeon).", "Together these used 30 vCPU-minutes."]}}